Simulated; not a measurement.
{"formula": "NbCoRhIr", "space_group": "Pmmm", "property": "relaxed structure and formation energy", "method": {"name": "r²SCAN", "program": "dft", "known_error": "On magnetic metals in our tests, it missed measured formation enthalpies by 0.08 eV per atom and volumes by 2% on average. Its competing phases and elements may have used any of our builds. Put on one zero, their energies agreed within 0.13 meV per atom in nine of ten, but about one magnetic run in fifty ended in another state."}, "notes": ["A learned potential took the relaxation's first steps, and DFT finished it. No distortion of lower symmetry was looked for, except any that an order of spins or orbitals brings, so the crystal may be unstable against one.", "The values with spin–orbit coupling rest on a further run, with no atom moved and the spins started along c. All the others leave it out.", "The hull is built from a list of measured and predicted phases of these elements, in the same method. Most of those were relaxed by a learned potential and then loosely by DFT, which in a few left the potential's cell as it was.", "In our tests the cohesive energies of 22 transition metals missed by 0.4 eV per atom on average, and a compound carries its elements' errors in proportion.", "The states at the Fermi level are averaged over about 0.1 eV.", "Our list of phases has no other structure of this formula, so none was compared.", "r²SCAN puts the magnetic metals Cr, Fe and Co too low in energy beside many of their compounds, so one that has been made can seem unstable, most of all where that element is among its competing phases. In our tests, the formation energies of CoSb, Co₂P, Zr₂Co, HfCo₂, FeGe, FeSi and Cr₃Si lay about 0.1 to 0.2 eV per atom above measured ones, but those of Pt's alloys with Cr or Fe (CrPt₃, FePt, FePt₃ and Fe₃Pt) lay about as far below.", "r²SCAN can give a metal moments that are too large, or that the real one lacks, and can choose the wrong order."], "structure": {"cell": {"a": 3.721, "b": 3.905, "c": 3.855}, "sites": [["Nb", "1a", 0, 0, 0], ["Co", "1g", 0, 0.5, 0.5], ["Rh", "1d", 0.5, 0, 0.5], ["Ir", "1f", 0.5, 0.5, 0]], "relaxed_in": "r²SCAN", "before_relaxation": {"source": "a calculated one from the Alexandria database", "space_group": "Pmmm", "cell": {"a": 3.805, "b": 3.854, "c": 3.861}, "sites": [["Nb", "1a", 0, 0, 0], ["Co", "1g", 0, 0.5, 0.5], ["Rh", "1d", 0.5, 0, 0.5], ["Ir", "1f", 0.5, 0.5, 0]]}}, "values": {"formation_energy_eV_per_atom": -0.434, "energy_above_hull_meV_per_atom": 22, "cohesive_energy_eV_per_atom": 6.36, "band_gap_eV": 0.0, "states_at_fermi_level_per_eV_per_atom": 0.52, "unenhanced_sommerfeld_coefficient_mJ_per_K2_per_mol_of_atoms": 1.22, "density_g_per_cm3": 13.25, "volume_Å3_per_atom": 14.0, "magnetic_order": "antiferromagnetic", "kind_of_order_is_decided_in_this_method": true, "net_moment_μB_per_formula_unit": 0.0, "formation_energy_with_spin_orbit_eV_per_atom": -0.433, "band_gap_with_spin_orbit_eV": 0.0, "states_at_fermi_level_with_spin_orbit_per_eV_per_atom": 0.52, "dimensions_of_bonding": 3, "is_polar": false, "nearest_neighbours_Å": {"Co–Ir": 2.68, "Nb–Rh": 2.68}, "neighbours": {"Nb": "4 Rh at 2.68 Å, 4 Ir at 2.70 Å and 4 Co at 2.74 Å [cuboctahedron]", "Co": "4 Ir at 2.68 Å, 4 Rh at 2.70 Å and 4 Nb at 2.74 Å [cuboctahedron]", "Rh": "4 Nb at 2.68 Å, 4 Co at 2.70 Å and 4 Ir at 2.74 Å [cuboctahedron]", "Ir": "4 Co at 2.68 Å, 4 Nb at 2.70 Å and 4 Rh at 2.74 Å [cuboctahedron]"}, "shortest_distances_of_other_pairs_Å": {"Nb–Nb": 3.72, "Co–Co": 3.72, "Rh–Rh": 3.72, "Ir–Ir": 3.72}, "lowest_mixture_of_other_formulas": [{"formula": "NbRh3", "space_group": "P6_3/mmc", "share_of_atoms": 0.333, "formation_energy_eV_per_atom": -0.582, "structure_is_from": "the Materials Project"}, {"formula": "NbIr", "space_group": "Cmcm", "share_of_atoms": 0.25, "formation_energy_eV_per_atom": -0.59}, {"formula": "Co", "share_of_atoms": 0.25}, {"formula": "NbIr3", "space_group": "P6_3/mmc", "share_of_atoms": 0.167, "formation_energy_eV_per_atom": -0.687, "structure_is_by_analogy": true}], "energy_above_that_mixture_meV_per_atom": 22}, "notes_on_the_results": {"notes": ["The formation energy is relative to bcc Nb, ferromagnetic fcc Co (lower in r²SCAN than its usual form), fcc Rh and fcc Ir.", "The NbIr₃ in the mixture lies 9 meV per atom below a measured form, which is in space group Pm-3m (COD 1538111)."]}, "run_times": {"relaxation_and_ground_state": ["The learned potential PET-OMat, first guess at the structure, which DFT may not use (4 atoms): 8 s on 4 vCPUs (Intel Xeon).", "r²SCAN single point, 16 runs: from 7 s (4 atoms, 588 k-points, light settings) to 21 s (8 atoms, 294 k-points, spin-polarised, light settings) on 4 vCPUs (AMD EPYC), summing to 3.7 min.", "r²SCAN single point (8 atoms, 800 k-points, spin-polarised): 9 s on 16 vCPUs (AMD EPYC).", "r²SCAN relaxation, 5 runs (spin-polarised): from 11 s (4 atoms, 640 k-points, 6 steps) to 26 s (8 atoms, 800 k-points, 4 steps) on 16 vCPUs (AMD EPYC), summing to 96 s.", "r²SCAN single point with band energies (8 atoms, 800 k-points, bands at 283 k-points, spin-polarised): 22 s on 16 vCPUs (AMD EPYC).", "r²SCAN single point with density of states (8 atoms, 216 k-points, 1,728-point k-mesh for the density of states, spin-polarised): 13 s on 16 vCPUs (AMD EPYC).", "r²SCAN+SOC single point with density of states (8 atoms, 216 k-points, 1,728-point k-mesh for the density of states): 45 s on 16 vCPUs (AMD EPYC).", "Together these used 65 vCPU-minutes."]}}